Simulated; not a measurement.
{"formula": "CaMoO4", "space_group": "I4_1/a", "property": "Seebeck coefficient against doping and temperature", "of": {"carriers": "electrons"}, "method": {"name": "Boltzmann equation at a constant relaxation time, on r²SCAN's bands with spin–orbit coupling", "program": "The DFT code and BoltzTraP2 26.3.1", "known_error": "In our only tests with gaps over 1 eV in r²SCAN, on three oxides and TiCoSb, whose gaps reach 2.2 eV, it fell short of all 14 measured coefficients, typically by a third."}, "notes": ["BoltzTraP2 interpolated the bands from 80 k-points that symmetry leaves distinct, and misses further points near the edges by about 2 meV.", "Each mass is that of one parabolic band with as many electrons and the same conductivity or Seebeck coefficient.", "The values without an axis are for grains of all orientations side by side.", "While one sign of carrier conducts, the coefficient depends on how the relaxation time changes with energy, and not on its length. The second set of values has scattering in proportion to the density of states, which in doped crystals missed measurements by more, nearly always falling short, and sometimes had the wrong sign.", "Doping only moves the Fermi level in the static crystal's bands, which is crude at 10²¹ per cm³. Phonon drag and polarons are left out, and whether the crystal can be so doped or so heated isn't calculated.", "The remaining notes are on the crystal's structure and ground state.", "In a wide-gap oxide of Ti, V, Nb, Ta, Mo or W, the gap in r²SCAN is typically 0 to 15% below the measured edge of absorption, by our tests."], "caution": "Some of these results are doubtful; see the notes after them.", "values": {"net_doping_per_cm3": [1e+18, 1e+19, 1e+20, 1e+21], "seebeck_coefficient_microvolt_per_K": {"300 K": [-632, -435, -242, -84], "600 K": [-724, -526, -329, -147], "900 K": [-778, -580, -382, -192]}, "seebeck_coefficient_with_scattering_by_density_of_states_microvolt_per_K": {"300 K": [-576, -379, -189, -37], "600 K": [-662, -464, -268, -83], "900 K": [-716, -518, -320, -128]}, "seebeck_coefficient_by_axis_microvolt_per_K": {"a": {"300 K": [-630, -432, -239, -81], "600 K": [-721, -523, -327, -146], "900 K": [-776, -578, -380, -190]}, "c": {"300 K": [-644, -446, -253, -94], "600 K": [-734, -535, -339, -153], "900 K": [-784, -586, -388, -196]}}, "conductivity_over_relaxation_time_1e18_per_ohm_m_s": {"300 K": [0.0093, 0.093, 0.91, 7.7], "600 K": [0.0071, 0.071, 0.7, 5.9], "900 K": [0.0051, 0.051, 0.5, 4.4]}, "conductivity_over_relaxation_time_by_axis_1e18_per_ohm_m_s": {"a": {"300 K": [0.011, 0.11, 1.1, 9.0], "600 K": [0.0085, 0.084, 0.83, 6.9], "900 K": [0.0059, 0.059, 0.58, 5.1]}, "c": {"300 K": [0.0053, 0.053, 0.53, 5.1], "600 K": [0.0045, 0.045, 0.45, 3.9], "900 K": [0.0033, 0.033, 0.33, 2.9]}}, "fermi_level_above_the_conduction_band_bottom_eV": {"300 K": [-0.13, -0.07, 0.0, 0.1], "600 K": [-0.32, -0.2, -0.08, 0.07], "900 K": [-0.54, -0.36, -0.18, 0.01]}, "conductivity_mass_in_electron_masses": {"300 K": [3.0, 3.0, 3.1, 3.6], "600 K": [3.9, 4.0, 4.0, 4.8], "900 K": [5.6, 5.6, 5.7, 6.5]}, "seebeck_mass_in_electron_masses": {"300 K": [2.9, 2.9, 2.9, 3.0], "600 K": [3.0, 3.0, 3.0, 3.0], "900 K": [3.0, 3.0, 3.0, 3.0]}, "highest_power_factor_over_relaxation_time_1e10_W_per_m_K2_s": {"300 K": 6.6, "600 K": 13, "900 K": 16}, "doping_at_that_power_factor_per_cm3": {"300 K": 4e+20, "600 K": 7e+20, "900 K": 1e+21}, "seebeck_coefficient_at_that_power_factor_microvolt_per_K": {"300 K": -146, "600 K": -172, "900 K": -192}, "gap_of_these_bands_eV": 3.8}, "structure": {"origin_choice": 2, "cell": {"a": 5.226, "c": 11.383}, "sites": [["Ca", "4a", 0, 0.25, 0.125], ["Mo", "4b", 0, 0.25, 0.625], ["O", "16f", 0.1506, 0.0075, 0.7097]], "relaxed_in": "r²SCAN", "starting_structure": "a measured one from the Crystallography Open Database"}, "ground_state": {"method": "r²SCAN", "program": "dft", "energy_above_hull_meV_per_atom": 0, "magnetic_order": "none"}, "notes_on_the_results": {"notes": ["The bands have a gap of 3.80 eV, against a gap of 3.80 eV without spin–orbit coupling.", "Within 0.3 eV of their bottom, the conduction bands have minima at Γ (one valley).", "The highest power factor is sought among the dopings of 10¹⁷ to 10²¹ per cm³ that give the coefficient the carriers' own sign, and leave the Fermi level within 0.5 eV of the gap. At 900 K it is still rising at one of those limits.", "The remaining notes are on the crystal's structure and ground state.", "Learned potentials relaxed some other structures of this formula and put them higher, and DFT didn't calculate them, so one may still be lower."]}, "run_times": {"this_property": ["r²SCAN+SOC single point with band energies, 2 runs (12 atoms, 75 k-points): 13 s (bands at 39 k-points) and 33 s (bands at 69 k-points) on 16 vCPUs.", "BoltzTraP2, band interpolation and Boltzmann transport (12 atoms, 12 bands, 80 irreducible k-points): 6 s on 4 vCPUs (Intel Xeon).", "BoltzTraP2, band interpolation and search for valleys (12 atoms, 12 bands, 80 irreducible k-points): 2 s on 4 vCPUs (Intel Xeon).", "Together these used 13 vCPU-minutes."]}}